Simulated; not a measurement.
{"series": "Core levels after adsorption of Br on the metals, nitrides and oxides that meet in selective deposition", "what_changes": "the surface", "about": "These values are gathered from the members' own records, and the series may have further members that aren't given here. A pair of members is compared in the methods that have both. The methods disagree on it if two put it in opposite orders, each by more than any stated margin, and it's otherwise too close to tell if one is within that margin. Signs are counted likewise. A percentage is null where the mean size is within the margin. Agreement between methods doesn't show that they're right.", "quantities": [{"quantity": "Br 3d5/2 binding energy from the Fermi level, in eV", "methods_and_checks": ["Plane-wave PAW DFT in VASP 6.6.1, as the difference of total energies with and without a core hole, corrected on a surface for the hole's periodic images. Each functional takes the same structure, which r²SCAN+rVV10 in our DFT code relaxed, mostly from a learned potential's proposal. Each element's binding energies are tied to one measured line, so the functionals' agreement on their size shows little, and it's their changes between members that test them. The runs have a frozen core, and on our test molecules r²SCAN's 2p shifts of Al, Si, P and S were on average 6 to 7% larger than all-electron PySCF's, by up to 0.6 eV, and some metals' were off by as large a share or more. A small shift whose initial- and final-state parts nearly cancel can be off by a larger one. A member with unlike atoms of an element gives the sort that its note names. Unless the quantity names an element, that atom can be of another element from one member to the next, as the one that binds comes first. Outside metals each face has its own zero, its vacuum level, so a change of binding energy between faces includes that of their potentials, and spectra wouldn't show it as it stands. Members can differ in their site and coverage, and their own records have the known errors."], "members": [{"member": "bare Cu(111)", "note": "3d5/2 of Br, bonded to 3 Cu of the surface", "r²SCAN": 68.74, "RPBE": 68.85, "PBEsol": 68.81}, {"member": "bare Ru(0001)", "note": "3d5/2 of Br, bonded to 3 Ru of the surface", "r²SCAN": 69.3, "RPBE": 69.4, "PBEsol": 69.4}, {"member": "Ru(0001), with a quarter layer of O in hcp hollows (2×2)", "note": "3d5/2 of Br, bonded to 3 Ru of the surface", "r²SCAN": 69.11, "RPBE": 69.22, "PBEsol": 69.22}, {"member": "bare Mo(110)", "note": "3d5/2 of Br, bonded to 3 Mo of the surface", "r²SCAN": 69.68, "RPBE": 69.75, "PBEsol": 69.73}, {"member": "bare TiN(100)", "note": "3d5/2 of Br, bonded to Ti of the surface; its sort is unchecked against measurements", "r²SCAN": 68.51, "RPBE": 68.54, "PBEsol": 68.45}], "agreement": {"margin": 0.1, "all methods": {"on_each_member's_sign": {"agree": 5, "disagree": 0}, "on_each_pair's_order": {"agree": 10, "disagree": 0}}, "RPBE against r²SCAN": {"on_each_member's_sign": {"agree": 5, "disagree": 0}, "on_each_pair's_order": {"agree": 10, "disagree": 0}, "mean_difference": 0.084, "mean_absolute_difference_as_percent_of_the_mean_size": 0.1, "mean_absolute_difference_in_changes_between_members_as_percent_of_their_mean_size": 6.9}, "PBEsol against r²SCAN": {"on_each_member's_sign": {"agree": 5, "disagree": 0}, "on_each_pair's_order": {"agree": 10, "disagree": 0}, "mean_difference": 0.054, "mean_absolute_difference_as_percent_of_the_mean_size": 0.1, "mean_absolute_difference_in_changes_between_members_as_percent_of_their_mean_size": 13.4}}}, {"quantity": "shift from the substrate's own line, of a surface atom that the species has changed, in eV", "methods_and_checks": ["Plane-wave PAW DFT in VASP 6.6.1, as the difference of total energies with and without a core hole, corrected on a surface for the hole's periodic images. Each functional takes the same structure, which r²SCAN+rVV10 in our DFT code relaxed, mostly from a learned potential's proposal. Each element's binding energies are tied to one measured line, so the functionals' agreement on their size shows little, and it's their changes between members that test them. The runs have a frozen core, and on our test molecules r²SCAN's 2p shifts of Al, Si, P and S were on average 6 to 7% larger than all-electron PySCF's, by up to 0.6 eV, and some metals' were off by as large a share or more. A small shift whose initial- and final-state parts nearly cancel can be off by a larger one. A member with unlike atoms of an element gives the sort that its note names. Unless the quantity names an element, that atom can be of another element from one member to the next, as the one that binds comes first. Outside metals each face has its own zero, its vacuum level, so a change of binding energy between faces includes that of their potentials, and spectra wouldn't show it as it stands. Members can differ in their site and coverage, and their own records have the known errors."], "members": [{"member": "bare Cu(111)", "note": "2p3/2 of surface Cu bonded to 9 Cu, and to Br of the species", "r²SCAN": -0.2, "RPBE": -0.2, "PBEsol": -0.21}, {"member": "bare Ru(0001)", "note": "3d5/2 of surface Ru bonded to 9 Ru, and to Br of the species", "r²SCAN": -0.29, "RPBE": -0.27, "PBEsol": -0.25}, {"member": "Ru(0001), with a quarter layer of O in hcp hollows (2×2)", "note": "3d5/2 of surface Ru bonded to O and 9 Ru, and to Br of the species", "r²SCAN": 0.2, "RPBE": 0.18, "PBEsol": 0.19}, {"member": "bare Mo(110)", "note": "3d5/2 of surface Mo bonded to 10 Mo, and to Br of the species", "r²SCAN": -0.18, "RPBE": -0.2, "PBEsol": -0.19}, {"member": "bare TiN(100)", "note": "2p3/2 of surface Ti bonded to 5 N, and to Br of the species; its sort is unchecked against measurements", "r²SCAN": 0.44, "RPBE": 0.36, "PBEsol": 0.35}], "agreement": {"margin": 0.1, "all methods": {"on_each_member's_sign": {"agree": 5, "disagree": 0}, "on_each_pair's_order": {"agree": 7, "disagree": 0, "too_close_to_tell": 3}}, "RPBE against r²SCAN": {"on_each_member's_sign": {"agree": 5, "disagree": 0}, "on_each_pair's_order": {"agree": 7, "disagree": 0, "too_close_to_tell": 3}, "mean_difference": -0.02, "mean_absolute_difference_as_percent_of_the_mean_size": 10.7, "mean_absolute_difference_in_changes_between_members_as_percent_of_their_mean_size": 11.8}, "PBEsol against r²SCAN": {"on_each_member's_sign": {"agree": 5, "disagree": 0}, "on_each_pair's_order": {"agree": 7, "disagree": 0, "too_close_to_tell": 3}, "mean_difference": -0.016, "mean_absolute_difference_as_percent_of_the_mean_size": 12.2, "mean_absolute_difference_in_changes_between_members_as_percent_of_their_mean_size": 14.0}}}]}